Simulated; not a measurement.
{"formula": "VMoRhPt", "space_group": "Pmmm", "property": "relaxed structure and formation energy", "method": {"name": "r²SCAN", "program": "dft", "known_error": "On alloys and other crystals with few anions or none in our tests, it missed measured formation enthalpies by 0.05 eV per atom and volumes by 1.5% on average. Its competing phases and elements may have used any of our builds. Put on one zero, their energies agreed within 0.13 meV per atom in nine of ten, but about one magnetic run in fifty ended in another state."}, "notes": ["A learned potential took the relaxation's first steps, and DFT finished it. No distortion of lower symmetry was looked for, except any that an order of spins or orbitals brings, so the crystal may be unstable against one.", "The values with spin–orbit coupling rest on a further run, with no atom moved. All the others leave it out.", "The hull is built from a list of measured and predicted phases of these elements, in the same method. Most of those were relaxed by a learned potential and then loosely by DFT, which in a few left the potential's cell as it was.", "In our tests the cohesive energies of 22 transition metals missed by 0.4 eV per atom on average, and a compound carries its elements' errors in proportion.", "The states at the Fermi level are averaged over about 0.1 eV.", "The formation energy is relative to bcc V, bcc Mo, fcc Rh and fcc Pt.", "Our list of phases has no other structure of this formula, so none was compared."], "structure": {"cell": {"a": 3.793, "b": 3.848, "c": 3.903}, "sites": [["V", "1a", 0, 0, 0], ["Mo", "1f", 0.5, 0.5, 0], ["Rh", "1g", 0, 0.5, 0.5], ["Pt", "1d", 0.5, 0, 0.5]], "relaxed_in": "r²SCAN", "before_relaxation": {"source": "a calculated one from the Alexandria database", "space_group": "Pmmm", "cell": {"a": 3.831, "b": 3.874, "c": 3.925}, "sites": [["V", "1a", 0, 0, 0], ["Mo", "1f", 0.5, 0.5, 0], ["Rh", "1g", 0, 0.5, 0.5], ["Pt", "1d", 0.5, 0, 0.5]]}}, "values": {"formation_energy_eV_per_atom": -0.404, "energy_above_hull_meV_per_atom": 31, "cohesive_energy_eV_per_atom": 5.76, "band_gap_eV": 0.0, "states_at_fermi_level_per_eV_per_atom": 0.52, "unenhanced_sommerfeld_coefficient_mJ_per_K2_per_mol_of_atoms": 1.23, "density_g_per_cm3": 12.97, "volume_Å3_per_atom": 14.24, "magnetic_order": "none", "list_of_orders": [{"order": "parallel spins (0.3 μB on V)", "energy_meV_per_magnetic_atom": -3.5}, {"order": "parallel spins (0.2 μB on V)", "energy_meV_per_magnetic_atom": -3.4}, {"order": "spins opposed in all of the V–V pairs at 3.91 Å (0.2 μB on V)", "energy_meV_per_magnetic_atom": -3.0}, {"order": "no moments", "energy_meV_per_magnetic_atom": 0}], "formation_energy_with_spin_orbit_eV_per_atom": -0.405, "band_gap_with_spin_orbit_eV": 0.0, "states_at_fermi_level_with_spin_orbit_per_eV_per_atom": 0.53, "dimensions_of_bonding": 3, "is_polar": false, "nearest_neighbours_Å": {"Rh–Pt": 2.7, "V–Mo": 2.7}, "neighbours": {"V": "4 Mo at 2.70 Å, 4 Pt at 2.72 Å and 4 Rh at 2.74 Å [cuboctahedron]", "Mo": "4 V at 2.70 Å, 4 Rh at 2.72 Å and 4 Pt at 2.74 Å [cuboctahedron]", "Rh": "4 Pt at 2.70 Å, 4 Mo at 2.72 Å and 4 V at 2.74 Å [cuboctahedron]", "Pt": "4 Rh at 2.70 Å, 4 V at 2.72 Å and 4 Mo at 2.74 Å [cuboctahedron]"}, "shortest_distances_of_other_pairs_Å": {"V–V": 3.79, "Mo–Mo": 3.79, "Rh–Rh": 3.79, "Pt–Pt": 3.79}, "lowest_mixture_of_other_formulas": [{"formula": "VPt", "space_group": "Pmma", "share_of_atoms": 0.5, "formation_energy_eV_per_atom": -0.678, "structure_is_from": "the Materials Project"}, {"formula": "MoRh2", "space_group": "Pnma", "share_of_atoms": 0.375, "formation_energy_eV_per_atom": -0.256, "structure_is_from": "Alexandria"}, {"formula": "Mo", "share_of_atoms": 0.125}], "energy_above_that_mixture_meV_per_atom": 31}, "notes_on_the_results": {"notes": ["This is the lowest state found from ten collinear starts. The list's distances and energies, per V, are from rougher runs with fewer k-points, on the structure relaxed from parallel spins. With the two compared states relaxed and with the full k-points, the lowest of them loses its moments."]}, "run_times": {"relaxation_and_ground_state": ["The learned potential PET-OMat, first guess at the structure, which DFT may not use (4 atoms): 10 s on 4 vCPUs (AMD EPYC).", "r²SCAN single point, 18 runs: from 6 s (4 atoms, 588 k-points, light settings) to 27 s (8 atoms, 7×7×7 k-mesh, spin-polarised, light settings) on 4 vCPUs (AMD EPYC), summing to 3.5 min.", "r²SCAN single point, 2 runs (8 atoms, 1,872 k-points, spin-polarised): 29 to 30 s each on 16 vCPUs (AMD EPYC).", "r²SCAN relaxation, 9 runs (5 steps): from 10 s (4 atoms, 640 k-points, spin-polarised) to 42 s (4 atoms, 3,718 k-points, spin-polarised) on 16 vCPUs, summing to 3.4 min.", "r²SCAN single point with band energies (4 atoms, 700 k-points, bands at 559 k-points): 13 s on 4 vCPUs (AMD EPYC).", "r²SCAN single point with density of states (4 atoms, 2,662 k-points): 23 s on 4 vCPUs (AMD EPYC).", "r²SCAN+SOC single point with density of states (4 atoms, 2,662 k-points): 21 s on 16 vCPUs (AMD EPYC).", "Together these used 93 vCPU-minutes."]}}